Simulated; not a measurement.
{"material": "amorphous Hf₀.₉Si₀.₁O₂ on InP", "family": "amorphous insulators on silicon, germanium and other cubic channels", "design": {"channel": "InP", "host": "Hf", "guest": "Si", "share": 0.1, "nitrogen": 0}, "what": "one periodic stack of amorphous Hf₀.₉Si₀.₁O₂ and InP(001), with two interfaces", "formula": "Hf42In48O106P40Si5", "method": "A stack is periodic, with two abrupt interfaces on InP(001), and has no native oxide, interlayer, hydrogen or fixed charge. Both of the channel's faces end in In. The insulator has just enough extra anions to take the electrons of the faces' cut bonds. The insulator was melted and quenched between the faces by the learned potential PET-MAD, with every mass set to 25 u, under restraints that keep the channel whole, its back bonds free of anions, the anions apart and the film unpolarised. Then r²SCAN relaxed it for up to about eight steps at one k-point, with the channel's inner planes held, and lined up the two sides by the potentials at their atoms. The insulator's edges are medians over 6 cells of the glass alone, which PET-MAD quenched and r²SCAN relaxed. They are from PBE0 with 1/ε∞ of exact exchange, in one snapshot of PET-MAD's zero-point and 300 K vibrations. The channel's edges are HSE06's at r²SCAN's lattice, with the valence edge raised as spin–orbit coupling raises r²SCAN's. The code is our DFT code, but for the channel's lattice and spin–orbit shift and the glass's ε∞, which are VASP's.", "check_against_measurements": {"summary": "This method failed its check, against internal photoemission from one group on 12 channels and photoemission from seven groups on silicon. Between channels, a change in the insulator's conduction edge over the channel's valence edge was 0.68 eV off (root mean square), where 0.5 was allowed and predicting no change gives 0.70. A change of insulator was 0.69 eV off for electrons, against 0.64, and 0.87 for holes, against 0.92. Without silica, both were about twice as far off as predicting no change. Against internal photoemission, the conduction edges of insulators other than silica lay 0.5 eV too low on silicon, on average, and 0.5 eV too high on germanium. Barriers for holes were 0.7 eV too high on average, and Al₂O₃'s and HfO₂'s on silicon 0.9 to 2.3 eV too high. Nine of the alloy channels weren't compared, SiGe among them. The channel's gap, which the barrier for electrons subtracts, is unchecked, as are the density, the permittivity and the bonds.", "properties": {}}, "caveats": ["The potential feels no long-range field, and it sets where the ions near the interface end up, and so the interface's dipole. Melting eight pairs again in r²SCAN moved their mean barriers by up to 0.7 eV, and the standard errors leave that out.", "A stack has a gap if r²SCAN gives it over 0.3 eV at its one k-point. The others are averaged in, and the mean is unsound if they are the majority.", "By our own rule, a cell is partly crystallised if its cations' strongest Bragg peak is over half a perfect crystal's. Glassy ones have 0.15 to 0.4 of it, and some lie between.", "The hybrid's gaps of these glasses can miss those of real films by about 2 eV either way. Silica's is 9.9 eV against a measured 8.9 (Afanas'ev and Stesmans, 2000)."], "this_stack": {"electron_barrier_ev": 3.101, "hole_barrier_ev": 2.048, "r2scan_gap_at_one_k_point_ev": 1.772}, "mean_of_all_stacks": {"electron_barrier_ev": 2.869, "hole_barrier_ev": 2.281, "percent_with_a_gap": 100.0}, "partly_crystallised": false, "strongest_bragg_peak_of_the_cations": 0.224, "mean_atom_of_the_channel_faces": {"bonds_to_insulator_anions": 2.188, "bonds_to_insulator_cations": 0.0, "bonds_along_the_face": 0.0, "share_with_under_four_bonds": 0.0}, "largest_force_left_ev_angstrom": 0.026, "quench_ps": 14.1, "structure_from_learned_potential": {"lattice_angstrom": [[11.81, 0.0, 0.0], [0.0, 11.81, 0.0], [0.0, 0.0, 31.605]], "sites_fractional": [["In", 0.0514, 0.0329, 0.4638], ["In", 0.2694, 0.2684, 0.4665], ["In", 0.9818, 0.4771, 0.464], ["In", 0.2149, 0.7138, 0.4731], ["In", 0.5379, 0.0551, 0.4739], ["In", 0.7743, 0.2608, 0.4654], ["In", 0.4974, 0.4704, 0.4752], ["In", 0.764, 0.7684, 0.4625], ["P", 0.128, 0.3748, 0.4195], ["P", 0.3871, 0.1291, 0.4229], ["P", 0.1366, 0.8704, 0.4221], ["P", 0.3774, 0.6208, 0.4295], ["P", 0.6324, 0.3744, 0.4211], ["P", 0.8925, 0.1266, 0.4209], ["P", 0.6207, 0.8901, 0.4244], ["P", 0.8707, 0.6224, 0.4201], ["In", 0.0047, 0.2539, 0.3721], ["In", 0.2591, 0.0012, 0.375], ["In", 0.0018, 0.752, 0.3745], ["In", 0.255, 0.5058, 0.3755], ["In", 0.5058, 0.2531, 0.3736], ["In", 0.7539, 0.0029, 0.3752], ["In", 0.4964, 0.7528, 0.3782], ["In", 0.7468, 0.5003, 0.3728], ["P", 0.125, 0.125, 0.327], ["P", 0.375, 0.375, 0.327], ["P", 0.125, 0.625, 0.327], ["P", 0.375, 0.875, 0.327], ["P", 0.625, 0.125, 0.327], ["P", 0.875, 0.375, 0.327], ["P", 0.625, 0.625, 0.327], ["P", 0.875, 0.875, 0.327], ["In", 0.0, 0.0, 0.2803], ["In", 0.25, 0.25, 0.2803], ["In", 0.0, 0.5, 0.2803], ["In", 0.25, 0.75, 0.2803], ["In", 0.5, 0.0, 0.2803], ["In", 0.75, 0.25, 0.2803], ["In", 0.5, 0.5, 0.2803], ["In", 0.75, 0.75, 0.2803], ["P", 0.125, 0.375, 0.2335], ["P", 0.375, 0.125, 0.2335], ["P", 0.125, 0.875, 0.2335], ["P", 0.375, 0.625, 0.2335], ["P", 0.625, 0.375, 0.2335], ["P", 0.875, 0.125, 0.2335], ["P", 0.625, 0.875, 0.2335], ["P", 0.875, 0.625, 0.2335], ["In", 0.0, 0.25, 0.1868], ["In", 0.25, 0.0, 0.1868], ["In", 0.0, 0.75, 0.1868], ["In", 0.25, 0.5, 0.1868], ["In", 0.5, 0.25, 0.1868], ["In", 0.75, 0.0, 0.1868], ["In", 0.5, 0.75, 0.1868], ["In", 0.75, 0.5, 0.1868], ["P", 0.125, 0.125, 0.1401], ["P", 0.375, 0.375, 0.1401], ["P", 0.125, 0.625, 0.1401], ["P", 0.375, 0.875, 0.1401], ["P", 0.625, 0.125, 0.1401], ["P", 0.875, 0.375, 0.1401], ["P", 0.625, 0.625, 0.1401], ["P", 0.875, 0.875, 0.1401], ["In", 0.0005, 0.0012, 0.0928], ["In", 0.2413, 0.2566, 0.0903], ["In", 0.0071, 0.4937, 0.0908], ["In", 0.255, 0.7426, 0.0927], ["In", 0.5068, 0.9924, 0.0942], ["In", 0.7529, 0.2497, 0.0951], ["In", 0.5016, 0.4976, 0.094], ["In", 0.7482, 0.7535, 0.0928], ["P", 0.1188, 0.3746, 0.0352], ["P", 0.3814, 0.126, 0.0514], ["P", 0.1312, 0.8743, 0.0481], ["P", 0.3743, 0.6098, 0.0454], ["P", 0.6351, 0.3787, 0.0484], ["P", 0.8668, 0.1231, 0.0477], ["P", 0.6193, 0.8669, 0.0434], ["P", 0.8765, 0.6239, 0.0478], ["In", 0.9646, 0.2457, 0.9935], ["In", 0.2819, 0.9812, 0.0085], ["In", 0.9924, 0.7601, 0.0054], ["In", 0.2711, 0.491, 0.9881], ["In", 0.5181, 0.2385, 0.0079], ["In", 0.7422, 0.0005, 0.9999], ["In", 0.4934, 0.7294, 0.9964], ["In", 0.7318, 0.5244, 0.0024], ["O", 0.3091, 0.9893, 0.5527], ["O", 0.2024, 0.7903, 0.9013], ["O", 0.5069, 0.9201, 0.8961], ["O", 0.3842, 0.6447, 0.8494], ["O", 0.4527, 0.9953, 0.7469], ["Hf", 0.8302, 0.3853, 0.8985], ["Hf", 0.8744, 0.9261, 0.8049], ["O", 0.8393, 0.809, 0.7646], ["O", 0.6192, 0.3032, 0.6593], ["Hf", 0.7312, 0.9276, 0.6404], ["O", 0.5379, 0.0056, 0.5378], ["O", 0.7815, 0.0169, 0.9333], ["O", 0.5331, 0.1844, 0.5861], ["Si", 0.0661, 0.5037, 0.8588], ["O", 0.4234, 0.3483, 0.8476], ["O", 0.5388, 0.6092, 0.6742], ["Hf", 0.5848, 0.411, 0.8373], ["O", 0.1051, 0.1976, 0.8693], ["Hf", 0.4302, 0.345, 0.9136], ["O", 0.7889, 0.5559, 0.6477], ["O", 0.6228, 0.5175, 0.5153], ["O", 0.6803, 0.9631, 0.7917], ["O", 0.254, 0.8327, 0.7029], ["O", 0.8334, 0.2236, 0.8672], ["O", 0.6212, 0.1381, 0.9698], ["O", 0.6019, 0.304, 0.8998], ["O", 0.0495, 0.9916, 0.5278], ["Hf", 0.9287, 0.6676, 0.7728], ["Hf", 0.4954, 0.7557, 0.6428], ["Hf", 0.7146, 0.6293, 0.7014], ["Hf", 0.7064, 0.16, 0.9136], ["O", 0.8697, 0.8957, 0.4855], ["Hf", 0.3596, 0.4867, 0.7452], ["O", 0.7602, 0.2876, 0.5833], ["O", 0.8843, 0.6785, 0.7033], ["Hf", 0.6922, 0.1451, 0.799], ["Hf", 0.1506, 0.0909, 0.9149], ["O", 0.9881, 0.7861, 0.8229], ["O", 0.1605, 0.4161, 0.8401], ["O", 0.6966, 0.7396, 0.5217], ["O", 0.9716, 0.4804, 0.7359], ["O", 0.3898, 0.8634, 0.9799], ["O", 0.2389, 0.0214, 0.748], ["O", 0.4059, 0.3711, 0.6972], ["O", 0.8727, 0.5823, 0.552], ["Hf", 0.3444, 0.9725, 0.6934], ["O", 0.2983, 0.1704, 0.5981], ["O", 0.2918, 0.3449, 0.774], ["O", 0.8579, 0.3328, 0.6947], ["Si", 0.4067, 0.5961, 0.8958], ["O", 0.8811, 0.886, 0.9847], ["O", 0.0657, 0.7085, 0.7335], ["O", 0.4859, 0.8601, 0.8089], ["O", 0.377, 0.4392, 0.6205], ["O", 0.0456, 0.776, 0.6524], ["O", 0.4628, 0.0918, 0.6608], ["O", 0.2915, 0.5793, 0.6948], ["O", 0.2282, 0.8291, 0.7962], ["O", 0.1744, 0.6344, 0.9684], ["Hf", 0.5099, 0.6787, 0.8045], ["O", 0.5618, 0.9088, 0.6139], ["O", 0.9046, 0.3484, 0.5023], ["O", 0.0409, 0.9598, 0.8998], ["O", 0.6184, 0.6292, 0.9687], ["Hf", 0.0277, 0.6533, 0.5513], ["Hf", 0.3068, 0.2823, 0.6456], ["O", 0.127, 0.9409, 0.6036], ["O", 0.7108, 0.0977, 0.6316], ["Hf", 0.6818, 0.1366, 0.5665], ["O", 0.6915, 0.3237, 0.7995], ["Hf", 0.2374, 0.7173, 0.7448], ["Hf", 0.3409, 0.9718, 0.7972], ["O", 0.0766, 0.6032, 0.4931], ["O", 0.7854, 0.5055, 0.9405], ["Si", 0.1293, 0.6901, 0.9253], ["Hf", 0.5236, 0.4492, 0.6545], ["Hf", 0.2343, 0.1931, 0.7472], ["O", 0.1743, 0.3805, 0.644], ["O", 0.662, 0.1635, 0.5003], ["O", 0.1179, 0.6036, 0.8861], ["O", 0.9837, 0.4307, 0.889], ["O", 0.6302, 0.4683, 0.6049], ["Hf", 0.8898, 0.949, 0.542], ["Hf", 0.2855, 0.8291, 0.5772], ["Si", 0.012, 0.6799, 0.6863], ["Hf", 0.8849, 0.879, 0.9206], ["O", 0.5165, 0.5047, 0.7916], ["O", 0.0652, 0.2093, 0.579], ["Hf", 0.9741, 0.1863, 0.8261], ["Si", 0.0151, 0.8727, 0.6183], ["O", 0.3495, 0.92, 0.6297], ["Hf", 0.2446, 0.5505, 0.6347], ["Hf", 0.1209, 0.8772, 0.8461], ["O", 0.7882, 0.57, 0.7656], ["Hf", 0.9228, 0.2797, 0.5627], ["O", 0.1135, 0.3128, 0.7202], ["O", 0.2695, 0.1576, 0.6867], ["O", 0.6025, 0.7023, 0.5933], ["O", 0.6243, 0.1691, 0.7438], ["O", 0.6805, 0.7822, 0.6704], ["Hf", 0.0924, 0.4093, 0.7755], ["O", 0.7344, 0.9463, 0.5705], ["Hf", 0.1659, 0.0881, 0.5591], ["O", 0.3743, 0.3702, 0.4982], ["Hf", 0.8068, 0.4053, 0.7514], ["O", 0.8288, 0.2719, 0.9477], ["Hf", 0.6099, 0.146, 0.6817], ["O", 0.4261, 0.7962, 0.5459], ["O", 0.616, 0.7231, 0.7537], ["O", 0.009, 0.7488, 0.9383], ["O", 0.4112, 0.3537, 0.9764], ["Hf", 0.5869, 0.8394, 0.5528], ["O", 0.5262, 0.52, 0.8923], ["O", 0.862, 0.1218, 0.5459], ["O", 0.6378, 0.0901, 0.8582], ["O", 0.1327, 0.5819, 0.5885], ["O", 0.3063, 0.2325, 0.9018], ["O", 0.3295, 0.4942, 0.9181], ["O", 0.3398, 0.694, 0.6183], ["O", 0.6774, 0.4592, 0.709], ["O", 0.6221, 0.7232, 0.8546], ["Hf", 0.5936, 0.8873, 0.7391], ["Hf", 0.4327, 0.0521, 0.5941], ["Hf", 0.6824, 0.622, 0.9072], ["O", 0.3907, 0.66, 0.7602], ["O", 0.7828, 0.7476, 0.9172], ["O", 0.9647, 0.8077, 0.5747], ["O", 0.1754, 0.7639, 0.5347], ["O", 0.6833, 0.9875, 0.6987], ["O", 0.7275, 0.4903, 0.8625], ["Hf", 0.6207, 0.9016, 0.8518], ["O", 0.8525, 0.1011, 0.7903], ["O", 0.4196, 0.7025, 0.9279], ["O", 0.0291, 0.0075, 0.8182], ["Hf", 0.7674, 0.3915, 0.6402], ["O", 0.2777, 0.0098, 0.9436], ["O", 0.9296, 0.3297, 0.7938], ["Hf", 0.3581, 0.8729, 0.9162], ["O", 0.4743, 0.8484, 0.6945], ["O", 0.0815, 0.148, 0.9643], ["Hf", 0.7002, 0.5845, 0.562], ["O", 0.12, 0.2297, 0.7935], ["O", 0.9034, 0.9424, 0.6319], ["O", 0.2713, 0.9674, 0.86], ["O", 0.9359, 0.3728, 0.6194], ["Hf", 0.2622, 0.2704, 0.8405], ["O", 0.0069, 0.5481, 0.8154], ["O", 0.1715, 0.1468, 0.4973], ["O", 0.3286, 0.1435, 0.8053], ["O", 0.0682, 0.5649, 0.6676], ["O", 0.2033, 0.5406, 0.7651], ["Hf", 0.0187, 0.3995, 0.6772], ["O", 0.7998, 0.909, 0.8603]]}, "structure_after_r2scan": {"lattice_angstrom": [[11.81, 0.0, 0.0], [0.0, 11.81, 0.0], [0.0, 0.0, 31.605]], "sites_fractional": [["In", 0.0493, 0.0333, 0.463], ["In", 0.2651, 0.2666, 0.4663], ["In", 0.9767, 0.4757, 0.4644], ["In", 0.2096, 0.7121, 0.473], ["In", 0.5331, 0.0514, 0.4733], ["In", 0.7693, 0.2583, 0.4659], ["In", 0.4936, 0.4674, 0.4771], ["In", 0.7574, 0.7634, 0.462], ["P", 0.1242, 0.3747, 0.4197], ["P", 0.3837, 0.1281, 0.4224], ["P", 0.1343, 0.8693, 0.422], ["P", 0.3749, 0.6192, 0.4305], ["P", 0.6288, 0.3744, 0.4218], ["P", 0.8888, 0.1258, 0.4209], ["P", 0.6164, 0.8884, 0.4236], ["P", 0.8683, 0.6206, 0.4198], ["In", 0.0025, 0.2522, 0.3723], ["In", 0.2569, 0.9992, 0.375], ["In", 0.0002, 0.7509, 0.3748], ["In", 0.2538, 0.5046, 0.3761], ["In", 0.5045, 0.2519, 0.3739], ["In", 0.7522, 0.0008, 0.3754], ["In", 0.4936, 0.7503, 0.3782], ["In", 0.7449, 0.498, 0.3728], ["P", 0.125, 0.125, 0.327], ["P", 0.375, 0.375, 0.327], ["P", 0.125, 0.625, 0.327], ["P", 0.375, 0.875, 0.327], ["P", 0.625, 0.125, 0.327], ["P", 0.875, 0.375, 0.327], ["P", 0.625, 0.625, 0.327], ["P", 0.875, 0.875, 0.327], ["In", 0.0, 0.0, 0.2803], ["In", 0.25, 0.25, 0.2803], ["In", 0.0, 0.5, 0.2803], ["In", 0.25, 0.75, 0.2803], ["In", 0.5, 0.0, 0.2803], ["In", 0.75, 0.25, 0.2803], ["In", 0.5, 0.5, 0.2803], ["In", 0.75, 0.75, 0.2803], ["P", 0.125, 0.375, 0.2335], ["P", 0.375, 0.125, 0.2335], ["P", 0.125, 0.875, 0.2335], ["P", 0.375, 0.625, 0.2335], ["P", 0.625, 0.375, 0.2335], ["P", 0.875, 0.125, 0.2335], ["P", 0.625, 0.875, 0.2335], ["P", 0.875, 0.625, 0.2335], ["In", 0.0, 0.25, 0.1868], ["In", 0.25, 0.0, 0.1868], ["In", 0.0, 0.75, 0.1868], ["In", 0.25, 0.5, 0.1868], ["In", 0.5, 0.25, 0.1868], ["In", 0.75, 0.0, 0.1868], ["In", 0.5, 0.75, 0.1868], ["In", 0.75, 0.5, 0.1868], ["P", 0.125, 0.125, 0.1401], ["P", 0.375, 0.375, 0.1401], ["P", 0.125, 0.625, 0.1401], ["P", 0.375, 0.875, 0.1401], ["P", 0.625, 0.125, 0.1401], ["P", 0.875, 0.375, 0.1401], ["P", 0.625, 0.625, 0.1401], ["P", 0.875, 0.875, 0.1401], ["In", 0.9978, 0.0033, 0.0925], ["In", 0.238, 0.2586, 0.0901], ["In", 0.0053, 0.495, 0.0901], ["In", 0.2527, 0.7443, 0.0923], ["In", 0.5044, 0.9943, 0.094], ["In", 0.7508, 0.2517, 0.0946], ["In", 0.4992, 0.4995, 0.0935], ["In", 0.7461, 0.755, 0.0925], ["P", 0.1126, 0.3724, 0.0337], ["P", 0.3777, 0.1275, 0.0513], ["P", 0.1284, 0.8769, 0.0475], ["P", 0.3687, 0.6089, 0.0446], ["P", 0.6327, 0.3814, 0.0474], ["P", 0.8597, 0.1209, 0.0467], ["P", 0.6132, 0.8656, 0.0431], ["P", 0.8733, 0.6258, 0.0468], ["In", 0.9548, 0.2419, 0.9914], ["In", 0.2794, 0.9835, 0.0074], ["In", 0.9865, 0.766, 0.0049], ["In", 0.2637, 0.4911, 0.9873], ["In", 0.5129, 0.2418, 0.0076], ["In", 0.733, 0.9991, 0.9985], ["In", 0.4859, 0.7295, 0.9951], ["In", 0.7269, 0.5294, 0.0009], ["O", 0.3018, 0.9849, 0.5517], ["O", 0.1935, 0.7846, 0.899], ["O", 0.4959, 0.9169, 0.8945], ["O", 0.3749, 0.6433, 0.8487], ["O", 0.4432, 0.9959, 0.746], ["Hf", 0.813, 0.3791, 0.8961], ["Hf", 0.8644, 0.9237, 0.8026], ["O", 0.8283, 0.8053, 0.7627], ["O", 0.6116, 0.2972, 0.659], ["Hf", 0.7228, 0.9249, 0.6393], ["O", 0.5306, 0.9998, 0.5364], ["O", 0.7626, 0.0077, 0.9311], ["O", 0.5247, 0.1812, 0.584], ["Si", 0.0499, 0.5007, 0.8581], ["O", 0.4099, 0.3502, 0.847], ["O", 0.5313, 0.6081, 0.6738], ["Hf", 0.5724, 0.4098, 0.8359], ["O", 0.0942, 0.1953, 0.8676], ["Hf", 0.4201, 0.3424, 0.9125], ["O", 0.7832, 0.5546, 0.6445], ["O", 0.6207, 0.5093, 0.5172], ["O", 0.6738, 0.9619, 0.7909], ["O", 0.2458, 0.8333, 0.702], ["O", 0.8167, 0.2179, 0.8632], ["O", 0.6097, 0.1375, 0.9687], ["O", 0.5922, 0.3017, 0.8974], ["O", 0.0419, 0.9903, 0.5263], ["Hf", 0.9192, 0.6651, 0.7706], ["Hf", 0.4882, 0.7539, 0.6425], ["Hf", 0.7061, 0.6289, 0.6992], ["Hf", 0.6934, 0.1545, 0.9124], ["O", 0.8614, 0.8926, 0.4839], ["Hf", 0.349, 0.4881, 0.7455], ["O", 0.7526, 0.2859, 0.5829], ["O", 0.8761, 0.6775, 0.7003], ["Hf", 0.6867, 0.145, 0.7992], ["Hf", 0.1423, 0.0884, 0.9128], ["O", 0.9799, 0.7839, 0.8204], ["O", 0.146, 0.4151, 0.8393], ["O", 0.6892, 0.7336, 0.5208], ["O", 0.9624, 0.4825, 0.7347], ["O", 0.3843, 0.8644, 0.9785], ["O", 0.2306, 0.0237, 0.7469], ["O", 0.3972, 0.3712, 0.6987], ["O", 0.8683, 0.5804, 0.5514], ["Hf", 0.3358, 0.973, 0.6924], ["O", 0.2903, 0.1672, 0.5969], ["O", 0.2789, 0.3471, 0.7743], ["O", 0.851, 0.3318, 0.6945], ["Si", 0.3968, 0.5942, 0.8951], ["O", 0.8731, 0.8882, 0.9829], ["O", 0.0562, 0.7093, 0.7315], ["O", 0.4781, 0.8603, 0.8073], ["O", 0.3707, 0.4365, 0.6216], ["O", 0.0417, 0.7731, 0.6498], ["O", 0.4551, 0.0891, 0.6596], ["O", 0.282, 0.5794, 0.6944], ["O", 0.2193, 0.8317, 0.7947], ["O", 0.1685, 0.6349, 0.9676], ["Hf", 0.5, 0.6793, 0.8033], ["O", 0.5529, 0.9064, 0.6125], ["O", 0.9001, 0.3465, 0.5023], ["O", 0.031, 0.9572, 0.8983], ["O", 0.6135, 0.6335, 0.967], ["Hf", 0.022, 0.6531, 0.5511], ["Hf", 0.2993, 0.2813, 0.6434], ["O", 0.1149, 0.9459, 0.6032], ["O", 0.7024, 0.0948, 0.6311], ["Hf", 0.6757, 0.1365, 0.5666], ["O", 0.6795, 0.3243, 0.798], ["Hf", 0.2267, 0.719, 0.744], ["Hf", 0.3305, 0.9739, 0.7962], ["O", 0.0713, 0.6024, 0.4928], ["O", 0.772, 0.4977, 0.9389], ["Si", 0.1198, 0.6881, 0.9246], ["Hf", 0.5182, 0.445, 0.6568], ["Hf", 0.2263, 0.1958, 0.746], ["O", 0.1665, 0.3785, 0.6427], ["O", 0.6557, 0.1606, 0.4997], ["O", 0.0991, 0.5977, 0.8873], ["O", 0.9663, 0.4233, 0.8861], ["O", 0.621, 0.4656, 0.6062], ["Hf", 0.8825, 0.9479, 0.5397], ["Hf", 0.2808, 0.8245, 0.5761], ["Si", 0.0044, 0.6795, 0.6842], ["Hf", 0.8764, 0.8761, 0.9187], ["O", 0.5049, 0.5049, 0.7905], ["O", 0.0592, 0.2078, 0.5776], ["Hf", 0.9647, 0.1837, 0.8238], ["Si", 0.0059, 0.873, 0.6175], ["O", 0.34, 0.9178, 0.6286], ["Hf", 0.2386, 0.5485, 0.6344], ["Hf", 0.1102, 0.8755, 0.8444], ["O", 0.7774, 0.5685, 0.763], ["Hf", 0.9166, 0.2775, 0.5624], ["O", 0.1054, 0.314, 0.719], ["O", 0.2637, 0.1595, 0.6857], ["O", 0.5968, 0.7006, 0.593], ["O", 0.6189, 0.1666, 0.7438], ["O", 0.6715, 0.7794, 0.6686], ["Hf", 0.0826, 0.4102, 0.7742], ["O", 0.729, 0.9415, 0.5698], ["Hf", 0.1591, 0.0849, 0.5589], ["O", 0.3671, 0.3699, 0.4986], ["Hf", 0.7984, 0.4036, 0.7505], ["O", 0.8184, 0.2624, 0.9446], ["Hf", 0.6014, 0.1414, 0.6818], ["O", 0.4195, 0.7907, 0.5447], ["O", 0.6055, 0.7221, 0.7526], ["O", 0.0024, 0.7504, 0.9383], ["O", 0.4042, 0.3534, 0.9754], ["Hf", 0.5808, 0.8349, 0.5518], ["O", 0.5162, 0.5184, 0.8919], ["O", 0.8543, 0.1206, 0.5448], ["O", 0.6239, 0.0863, 0.8567], ["O", 0.1277, 0.5799, 0.5874], ["O", 0.295, 0.2303, 0.9009], ["O", 0.3194, 0.4923, 0.9174], ["O", 0.3338, 0.6914, 0.6178], ["O", 0.6694, 0.4576, 0.7049], ["O", 0.6127, 0.7222, 0.8537], ["Hf", 0.5837, 0.8868, 0.7389], ["Hf", 0.4254, 0.0484, 0.5928], ["Hf", 0.6739, 0.62, 0.9052], ["O", 0.3795, 0.6621, 0.7598], ["O", 0.7822, 0.7392, 0.9143], ["O", 0.957, 0.809, 0.5736], ["O", 0.1676, 0.7645, 0.5341], ["O", 0.6738, 0.9836, 0.6978], ["O", 0.7154, 0.4892, 0.8604], ["Hf", 0.6118, 0.9009, 0.8506], ["O", 0.8449, 0.0989, 0.7877], ["O", 0.4093, 0.7004, 0.9275], ["O", 0.0189, 0.0058, 0.8169], ["Hf", 0.7593, 0.3887, 0.6401], ["O", 0.2677, 0.007, 0.9426], ["O", 0.9188, 0.3285, 0.7918], ["Hf", 0.3476, 0.8706, 0.9149], ["O", 0.4668, 0.849, 0.6934], ["O", 0.0721, 0.1464, 0.9619], ["Hf", 0.6955, 0.5809, 0.5637], ["O", 0.109, 0.2286, 0.7916], ["O", 0.8944, 0.9376, 0.6338], ["O", 0.2588, 0.968, 0.8593], ["O", 0.9284, 0.3691, 0.619], ["Hf", 0.2501, 0.2707, 0.8396], ["O", 0.9929, 0.547, 0.8146], ["O", 0.1676, 0.1444, 0.4966], ["O", 0.3189, 0.1447, 0.8045], ["O", 0.0612, 0.5638, 0.6664], ["O", 0.1918, 0.5425, 0.7646], ["Hf", 0.011, 0.3994, 0.6759], ["O", 0.7921, 0.9062, 0.8585]]}, "definitions": "The barrier for holes is the channel's valence edge less the insulator's, and that for electrons is the insulator's conduction edge less the channel's. By our own rule, the glass's valence edge passes over one filled level for every 20 anions, which in oxides usually puts it 0.2 to 0.7 eV under the highest, and with nitrogen can put it further. Its conduction edge passes over up to as many empty levels that are spread over fewer than ten atoms.", "run_times": ["r²SCAN and HSE06 on the channel's crystal in our DFT code (8 atoms): 28 s on 16 vCPUs (AMD EPYC).", "melt, quench and vibrations of the glass with PET-MAD, 6 runs (99 atoms): 1,576 to 2,757 s each on 4 vCPUs (AMD EPYC).", "r²SCAN relaxation of the glass in our DFT code, 6 runs (99 atoms): 158 to 299 s each on 16 vCPUs (AMD EPYC, Intel Xeon).", "levels of the glass in our DFT code, once with HSE06 and twice with dielectric-dependent PBE0, 6 runs (99 atoms): 419 to 753 s each on 16 vCPUs (AMD EPYC, Intel Xeon).", "melt and quench of the insulator on the channel with PET-MAD, 10 runs (241 atoms): 789 to 1,068 s each on 16 vCPUs (AMD EPYC, Intel Xeon).", "r²SCAN relaxation of the stack in our DFT code, 10 runs (241 atoms): 368 to 852 s each on 16 vCPUs (AMD EPYC, Intel Xeon)."]}